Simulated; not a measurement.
{"formula": "Ni3TeO6", "space_group": "R3", "property": "the band gap as a Kohn–Sham gap plus an explicit derivative discontinuity", "method": {"name": "the GLLB-SC potential, starting from the crystal as relaxed in r²SCAN+U (U = 2.4 eV on Ni)", "program": "GPAW 26.7.0", "run_in": "GLLB-SC", "in_general": "Kuisma and colleagues' potential (2010) models exact exchange, and jumps when an electron is added. It runs self-consistently on the ground state's structure, in any antiferromagnetic order, without spin–orbit coupling. Against measured gaps (Tran and Blaha's list, 2017), at measured cells, ours err by 0.35 eV without bias for 29 common s–p semiconductors. They average 0.8 eV too high for 19 wide-gap insulators, and 0.9 too low for four copper(I) compounds. GPAW gives the levels and the discontinuity, and our own scripts find the band edges. Any check in JDFTx uses pseudopotentials from an atomic solver of our own, since it can't read GPAW's files.", "caveats": ["GLLB-SC is erratic for antiferromagnets. In our tests Fe₂O₃'s gap lay 2.8 eV over the measured one, and those of MnO, Cr₂O₃, CoO and NiO 0.3 to 1.3 under."]}, "notes": ["GLLB-SC is erratic for antiferromagnets. In our tests Fe₂O₃'s gap lay 2.8 eV over the measured one, and those of MnO, Cr₂O₃, CoO and NiO 0.3 to 1.3 under. Where a second program found a gap too, that differed from GPAW's by up to 0.9 eV."], "values": {"band_gap_in_GLLB-SC_in_eV": 2.51, "excess_of_the_least_direct_gap_over_the_band_gap_in_GLLB-SC_in_eV": 0.03}, "structure": {"cell": {"a": 5.117, "c": 13.805}, "sites": [["Ni", "3a", 0, 0, 0], ["Ni", "3a", 0, 0, 0.2026], ["Ni", "3a", 0, 0, 0.4933], ["Te", "3a", 0, 0, 0.694], ["O", "9b", 0.0309, 0.6916, 0.7641], ["O", "9b", 0.0406, 0.3706, 0.2694]], "relaxed_in": "r²SCAN+U (U = 2.4 eV on Ni)", "starting_structure": "a measured one from the Crystallography Open Database"}, "notes_on_the_results": {"notes": ["Band gap in GLLB-SC, by GPAW, on the structure and in the magnetic order that r²SCAN+U gave: 2.51 eV, indirect. The least direct gap is 2.55 eV. That is in the zone of the magnetic cell, which is twice as large as the crystal's primitive cell and folds its bands.", "The Kohn–Sham levels lie 1.82 eV apart, and the derivative discontinuity raises the empty ones by 0.69 eV.", "Band gap in r²SCAN+U itself, by our DFT code in the ground state: 2.37 eV, indirect.", "Moments within atomic spheres in GLLB-SC: Ni 1.70 μB (r²SCAN+U has 1.69)."]}, "run_times": {"this_calculation": ["GPAW, GLLB-SC ground state and band-edge search (20 atoms, 49 k-points, spin-polarised): 29 min on 16 vCPUs (AMD EPYC)."]}}